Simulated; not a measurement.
{"formula": "La4Bi2SbAs", "space_group": "P2/m", "property": "plasma frequency and Fermi velocity", "method": {"name": "r²SCAN+rVV10", "program": "The DFT code and BoltzTraP2 26.3.1", "known_error": "In our tests on 28 metals, its plasma frequencies missed the measured ones by 13% in the median and were mostly too high, most of all in the magnets Fe and FeSn, at 1.7 and 2.6 times the measured."}, "notes": ["BoltzTraP2 interpolated the bands from 11398 irreducible k-points. The sums over the Fermi surface are at 300 K, without spin–orbit coupling. The plasma frequency is Drude's, unscreened. All electrons are taken to have one mean free path λ, which isn't calculated. Correlations that make electrons heavier are left out."], "caution": "Some of these results are doubtful; see the notes after them.", "structure": {"cell": {"a": 7.947, "b": 4.581, "c": 7.96, "beta": 109.38}, "sites": [["La", "2m", 0.2539, 0, 0.7407], ["La", "2n", 0.2614, 0.5, 0.264], ["Bi", "1a", 0, 0, 0], ["Bi", "1e", 0.5, 0.5, 0], ["Sb", "1f", 0, 0.5, 0.5], ["As", "1g", 0.5, 0, 0.5]], "relaxed_in": "r²SCAN+rVV10", "starting_structure": "a calculated one from the Alexandria database"}, "values": {"plasma_frequency_eV": 0.95, "rms_fermi_velocity_1e5_m_per_s": 3.82, "resistivity_times_mean_free_path_1e-16_ohm_m2": 222, "lowest_plasma_frequency_eV": 0.9, "highest_plasma_frequency_eV": 1.03, "resistivity_times_mean_free_path_along_best_axis_1e-16_ohm_m2": 194, "resistivity_times_mean_free_path_along_worst_axis_1e-16_ohm_m2": 242}, "ground_state": {"method": "r²SCAN+rVV10", "program": "dft", "energy_above_hull_meV_per_atom": 23, "magnetic_order": "none"}, "notes_on_the_results": {"notes": ["The plasma frequency is 1.03 eV at 3° from [10−1], 0.91 along b and 0.90 at 3° from [101], with a root mean square of 0.95. On their own k-mesh, these sums have 0.081 states per eV and atom at the Fermi level.", "The resistivity times λ is 194 × 10⁻¹⁶ Ω m² at 2° from [10−1], 238 at 2° from [101] and 242 along b, with a harmonic mean of 222.", "In this method it has few carriers, whose number rests on a slight overlap of the bands, so these figures are only rough.", "The remaining notes are on the crystal's structure and ground state.", "Spin–orbit coupling takes the ground state's density of states at the Fermi level from 0.07 to 0.12 per eV per atom."]}, "run_times": {"this_property": ["r²SCAN+rVV10 single point with band energies, 16 runs (8 atoms, 168 k-points): from 12 s (bands at 200 k-points) to 72 s (bands at 2,279 k-points) on 16 vCPUs (AMD EPYC), summing to 11 min.", "BoltzTraP2, band interpolation and Boltzmann transport, 4 runs (8 atoms, 6 bands): from 2 s (78 irreducible k-points) to 9 s (1,486 irreducible k-points) on 4 vCPUs (Intel Xeon), summing to 18 s.", "BoltzTraP2, band interpolation and Boltzmann transport, 2 runs (8 atoms, 6 bands): 37 s (4,116 irreducible k-points) and 8.3 min (11,398 irreducible k-points) on 32 vCPUs.", "Together these used 7.8 vCPU-hours."]}}